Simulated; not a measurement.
{"series": "Loss of Me from MMe3I as a radical, in the gas", "what_changes": "the central atom, M", "about": "These values are gathered from the members' own records, and the series may have further members that aren't given here. A pair of members is compared in the methods that have both. The methods disagree on it if two put it in opposite orders, each by more than any stated margin, and it's otherwise too close to tell if one is within that margin. Signs are counted likewise. A percentage is null where the mean size is within the margin. Agreement between methods doesn't show that they're right.", "quantities": [{"quantity": "the reaction's enthalpy at 298 K, in kJ/mol", "methods_and_checks": ["Single points, in Gaussian bases, on PBE0-D3(BJ) structures, with shared vibrational and spin–orbit terms. CCSD(T) is in a triple-zeta basis, with MP2's correction to quadruple zeta. A member may never have been made. The check that follows covers only the members that are marked as within it. On 36 measured main-group bond enthalpies (nearly all to H, halogens or alkyls, and none of them to Ga or In), ωB97M-V is off by a mean of 10 kJ/mol (3.1%), and passes the marks that were set beforehand."], "members": [{"member": "SiMe3I", "note": "It's within the check.", "ωB97M-V": 389.0, "PBE0-D3(BJ)": 366.6, "r²SCAN-D4": 349.3, "ωB97M(2)": 387.8, "CCSD(T)": 378.8}, {"member": "GeMe3I", "note": "It's within the check.", "ωB97M-V": 327.4, "PBE0-D3(BJ)": 318.5, "r²SCAN-D4": 300.0, "ωB97M(2)": 335.8, "CCSD(T)": 331.4}, {"member": "SnMe3I", "note": "It's within the check.", "ωB97M-V": 286.0, "PBE0-D3(BJ)": 275.6, "r²SCAN-D4": 255.7, "ωB97M(2)": 291.6, "CCSD(T)": 286.7}], "agreement": {"margin": 4.0, "all methods": {"on_each_member's_sign": {"agree": 3, "disagree": 0}, "on_each_pair's_order": {"agree": 3, "disagree": 0}}, "PBE0-D3(BJ) against ωB97M-V": {"on_each_member's_sign": {"agree": 3, "disagree": 0}, "on_each_pair's_order": {"agree": 3, "disagree": 0}, "mean_difference": -13.9, "mean_absolute_difference_as_percent_of_the_mean_size": 4.2, "mean_absolute_difference_in_changes_between_members_as_percent_of_their_mean_size": 13.1}, "r²SCAN-D4 against ωB97M-V": {"on_each_member's_sign": {"agree": 3, "disagree": 0}, "on_each_pair's_order": {"agree": 3, "disagree": 0}, "mean_difference": -32.5, "mean_absolute_difference_as_percent_of_the_mean_size": 9.7, "mean_absolute_difference_in_changes_between_members_as_percent_of_their_mean_size": 11.9}, "ωB97M(2) against ωB97M-V": {"on_each_member's_sign": {"agree": 3, "disagree": 0}, "on_each_pair's_order": {"agree": 3, "disagree": 0}, "mean_difference": 4.27, "mean_absolute_difference_as_percent_of_the_mean_size": 1.5, "mean_absolute_difference_in_changes_between_members_as_percent_of_their_mean_size": 9.3}, "CCSD(T) against ωB97M-V": {"on_each_member's_sign": {"agree": 3, "disagree": 0}, "on_each_pair's_order": {"agree": 3, "disagree": 0}, "mean_difference": -1.83, "mean_absolute_difference_as_percent_of_the_mean_size": 1.5, "mean_absolute_difference_in_changes_between_members_as_percent_of_their_mean_size": 13.8}}}, {"quantity": "the length of the bond that breaks, in Å", "methods_and_checks": ["Relaxed in PBE0-D3(BJ), in the DFT code. On 33 measured gas-phase bond lengths, PBE0-D3(BJ) is off by a mean of 0.009 Å (0.5%), and passes the marks that were set beforehand."], "members": [{"member": "SiMe3I", "PBE0-D3(BJ)": 1.864}, {"member": "GeMe3I", "PBE0-D3(BJ)": 1.942}, {"member": "SnMe3I", "PBE0-D3(BJ)": 2.138}]}]}